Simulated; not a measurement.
{"formula": "Sr11Os4O24", "space_group": "C2/c", "property": "magnetic ordering temperature, exchange couplings and magnons", "method": {"name": "r²SCAN fit to collinear orders' energies, with a classical Monte Carlo", "program": "The DFT code and UppASD 6.0.2", "known_error": "On insulators in our tests, it came within a quarter of the measured ordering temperature for 8 of 17, and was mostly too high."}, "notes": ["The couplings are from the energies of collinear orders, with the relaxed crystal held. 20 runs were made, in cells of up to 78 atoms. The k-meshes have 16 points.", "The magnons are from linear spin-wave theory without anisotropy.", "The Curie–Weiss temperature is much rougher than an ordering temperature, and can have the wrong sign where couplings compete.", "A coupling's neighbours are the number of such pairs that an atom of its first site has, on average.", "An element's sites are numbered as they come in the structure.", "The values leave out spin–orbit coupling.", "The remaining notes are on the crystal's structure and ground state.", "The ground state's band edges weren't searched for again with spin–orbit coupling, so its gap with that may be too wide. The ground state's two gaps alone don't show whether spin–orbit coupling has inverted the bands.", "The magnetic orders were compared without spin–orbit coupling, which is strong on Os, and can change which is lowest.", "r²SCAN can choose the wrong magnetic order, or give one to a crystal that really has none."], "caution": "The crystal's structure or ground state is in some doubt; see the notes after the results.", "values": {"neel_temperature_K": 27, "mean_field_temperature_K": 50, "curie_weiss_temperature_K": -3.1, "model_keeps_the_order": true, "magnon_bandwidth_meV": 22, "fastest_magnon_speed_km_per_s": 6.5, "slowest_magnon_speed_km_per_s": 4.3, "mean_spins_with_what_they_induce_μB": {"Os1": 2.0, "Os2": 1.0, "Os3": 2.0, "Os4": 1.0}, "chief_couplings": [{"pair": "Os1–Os3", "distance_Å": 5.76, "neighbours": 2, "spins": "parallel", "J_meV": 3.01}, {"pair": "Os1–Os3", "distance_Å": 5.76, "neighbours": 2, "spins": "opposed", "J_meV": 2.59}, {"pair": "Os1–Os4", "distance_Å": 5.76, "neighbours": 2, "spins": "opposed", "J_meV": -1.41}, {"pair": "Os1–Os4", "distance_Å": 5.76, "neighbours": 2, "spins": "parallel", "J_meV": 0.93}, {"pair": "Os2–Os3", "distance_Å": 5.76, "neighbours": 2, "spins": "opposed", "J_meV": -1.42}, {"pair": "Os2–Os3", "distance_Å": 5.76, "neighbours": 2, "spins": "parallel", "J_meV": 0.96}, {"pair": "Os2–Os4", "distance_Å": 5.76, "neighbours": 2, "spins": "opposed", "J_meV": 0.19}, {"pair": "Os2–Os4", "distance_Å": 5.76, "neighbours": 2, "spins": "parallel", "J_meV": 0.17}, {"pair": "Os1–Os1", "distance_Å": 5.84, "neighbours": 2, "spins": "opposed", "J_meV": -4.9}, {"pair": "Os3–Os4", "distance_Å": 5.84, "neighbours": 2, "spins": "parallel", "J_meV": -0.4}, {"pair": "Os3–Os4", "distance_Å": 8.02, "neighbours": 2, "spins": "opposed", "J_meV": -0.09}, {"pair": "Os1–Os2", "distance_Å": 5.85, "neighbours": 2, "spins": "opposed", "J_meV": -0.77}, {"pair": "Os1–Os2", "distance_Å": 8.02, "neighbours": 2, "spins": "parallel", "J_meV": -0.11}, {"pair": "Os3–Os3", "distance_Å": 5.85, "neighbours": 2, "spins": "opposed", "J_meV": -5.15}]}, "structure": {"cell": {"a": 16.53, "b": 16.03, "c": 11.689, "beta": 134.98}, "sites": [["Sr", "4e", 0, 0.1121, 0.25], ["Sr", "4e", 0, 0.6383, 0.25], ["Sr", "4e", 0, 0.8766, 0.25], ["Sr", "8f", 0.0238, 0.2809, 0.4876], ["Sr", "8f", 0.2049, 0.1372, 0.1922], ["Sr", "8f", 0.2135, 0.469, 0.4395], ["Sr", "8f", 0.237, 0.1127, 0.7821], ["Os", "4a", 0, 0, 0], ["Os", "4b", 0, 0.5, 0], ["Os", "4c", 0.25, 0.25, 0], ["Os", "4d", 0.25, 0.25, 0.5], ["O", "8f", 0.0128, 0.1176, 0.537], ["O", "8f", 0.075, 0.4161, 0.1534], ["O", "8f", 0.0973, 0.4759, 0.9709], ["O", "8f", 0.1042, 0.4213, 0.6672], ["O", "8f", 0.116, 0.0027, 0.5039], ["O", "8f", 0.1205, 0.0181, 0.239], ["O", "8f", 0.1234, 0.2262, 0.2766], ["O", "8f", 0.1325, 0.2687, 0.0037], ["O", "8f", 0.1376, 0.2529, 0.7724], ["O", "8f", 0.1723, 0.334, 0.4983], ["O", "8f", 0.1872, 0.1712, 0.5414], ["O", "8f", 0.2255, 0.1326, 0.9886]], "relaxed_in": "r²SCAN", "starting_structure": "a measured one from the Crystallography Open Database"}, "ground_state": {"method": "r²SCAN", "program": "dft", "energy_above_hull_meV_per_atom": 0, "magnetic_order": "antiferromagnetic"}, "notes_on_the_results": {"notes": ["They are fitted to E = −Σ J e·e over pairs of unit vectors, so a positive J favours parallel spins. There are 16 couplings, out to 8.0 Å, which take in those of longer bonds. Of the couplings, 2 are too small to tell from none, and taken as none. The fit misses the energies by 0.05 meV per spin, where those energies span 11 meV per spin.", "All of one atom's couplings add up to: Os1 +16.6, Os2 +6.05, Os3 +15.3, Os4 +4.00 meV. In such a sum each counts as positive where it favours this order. In the model, parallel spins lie 5.9 meV per spin above this order, with the structure held.", "In the model this order is stable against every small turn, so no spiral, canting or other order lies lower.", "With the same couplings, quantum spins that all had one S would have mean-field and Curie–Weiss temperatures (S + 1)/S times as large as these classical ones. But the model's moments differ in size, and if the real spins do too, no such factor holds.", "The remaining notes are on the crystal's structure and ground state.", "The crystal's structure is within 0.1 Å of space group I4_1/a.", "Without a U, the gap in r²SCAN of a compound with moments on an open d shell can be several times too narrow."]}, "run_times": {"this_property": ["r²SCAN single point, 20 runs (78 atoms, 16 k-points, spin-polarised): 47 s to 2.5 min each on 16 vCPUs, summing to 28 min.", "UppASD, classical Heisenberg Monte Carlo temperature scan with the model's ground state and spin waves (8 spins and 52 couplings per cell, supercells of some thousands of spins): 17 s on 16 vCPUs (AMD EPYC).", "Together these used 7.6 vCPU-hours."]}}